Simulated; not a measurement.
{"formula": "SiC", "space_group": "F-43m", "property": "sound speeds, the Debye temperature, and rough estimates of the thermal conductivity", "method": {"name": "Christoffel's equation for sound, starting from the crystal as relaxed in BLYP", "program": "dft", "run_in": "BLYP", "by_quantity": ["Debye temperature, longitudinal speed of sound, transverse speed of sound: BLYP, from the elastic constants"], "in_general": "The elastic constants, from strained cells in the ground state's own method, give the speeds and the Debye temperature. Cahill's model gives the conductivity of a glass, and Slack's formula a rough one for the crystal, with no scattering calculated and the anharmonicity guessed from Poisson's ratio. In our test on 51 measured crystals, with r²SCAN's elastic constants, Slack's was typically off by a factor of 2.6, either way. The ground state's own program gives the stresses. Our own scripts fit the elastic constants to them, and apply the published formulas."}, "values": {"longitudinal_sound_speed_of_a_polycrystal_in_km/s": 12.04, "shear_sound_speed_of_a_polycrystal_in_km/s": 7.8, "Debye_mean_of_the_sound_speeds_in_km/s": 8.49, "highest_sound_speed_in_any_direction_in_km/s": 12.86, "lowest_sound_speed_in_any_direction_in_km/s": 6.6, "acoustic_impedance_of_a_polycrystal_in_MRayl": 37.3, "Debye_temperature_from_the_elastic_constants_in_K": 1147, "least_lattice_thermal_conductivity_at_300_K_by_Cahill's_model_in_W/(m_K)": 1.7, "lattice_thermal_conductivity_at_300_K_by_Slack's_formula_in_W/(m_K)": 408.4}, "structure": {"cell": {"a": 4.412}, "sites": [["Si", "4a", 0, 0, 0], ["C", "4c", 0.25, 0.25, 0.25]], "relaxed_in": "BLYP", "starting_structure": "a measured one from the Crystallography Open Database"}, "notes_on_the_results": {"notes": ["Sound, from the elastic constants by the DFT code's BLYP: in a polycrystal 12.04 km/s lengthwise and 7.80 in shear, from a bulk modulus of 198 GPa, a shear modulus of 189 GPa and a density of 3.10 g/cm³. Its acoustic impedance is 37.3 MRayl.", "The three waves' speeds in km/s are 11.04, 8.72 and 8.72 along a. Over all directions they range from 6.60 to 12.86.", "Debye temperature: 1147 K, from a mean speed of 8.49 km/s, which is over the single crystal's directions and weights the slowest waves most.", "Cahill's model gives 1.70 W/(m K) at 300 K for the conductivity that its lattice would have as a glass, which is roughly the least that it could have.", "Slack's formula gives 410 W/(m K) at 300 K, for 2 atoms in the primitive cell and a Grüneisen parameter of 1.08, which is only guessed from Poisson's ratio, 0.14. No scattering of phonons was calculated."]}, "run_times": {"this_calculation": ["BLYP relaxation in a fixed cell for the elastic constants, 2 runs (2 atoms, 9×9×9 k-mesh, 3 steps): 3 s each on 4 vCPUs (Intel Xeon)."]}}